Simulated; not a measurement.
{"formula": "C14H13N5OZn", "space_group": "P-1", "property": "Bader charges", "method": {"name": "r²SCAN+rVV10, with Bader's analysis of the density", "program": "our DFT code", "known_error": "In our tests on over 100 crystals, our DFT code's and VASP's mean charges of an element differed by 0.01 e in the median, and by about 0.3 e at most, in perchlorates, where our DFT code's match a calculation with all the electrons."}, "notes": ["Sites are numbered by element in the order of the structure's list, and are given only where an element's atoms differ by 0.05 e or more.", "A Bader charge is not an oxidation state: in a salt it's usually smaller, and in an alloy it also counts how the atoms share the space.", "Our own script averages the atoms' charges, and gives any maximum of the density on a bond between two like atoms of a non-metal or metalloid to those atoms.", "The remaining notes are on the crystal's structure and ground state.", "r²SCAN makes azides too stable beside N₂. So an azide can seem stable though the real one would release energy by giving off N₂.", "The gap in r²SCAN+rVV10 is typically 20 to 30% too narrow, by our tests."], "values": {"mean_charges_e": {"Zn": 1.36, "C": 0.18, "O": -1.27, "N": -0.68, "H": 0.06}, "charges_of_unlike_sites_e": {"C1": 0.54, "C2": -0.04, "C3": -0.04, "C4": -0.02, "C5": 0.54, "C6": 0.4, "C7": 0.72, "C8": -0.04, "C9": -0.01, "C10": -0.03, "C11": 0.72, "C12": -0.06, "C13": -0.06, "C14": -0.04, "N1": -0.41, "N2": -1.34, "N3": -0.21, "N4": -0.13, "N5": -1.29, "H1": 0.11, "H2": 0.11, "H3": 0.07, "H4": 0.07, "H5": 0.02, "H6": 0.04, "H7": 0.05, "H8": 0.07, "H9": 0.04, "H10": 0.05, "H11": 0.03, "H12": 0.03, "H13": 0.02}, "mean_basin_volumes_Å3": {"Zn": 9.2, "C": 10.0, "O": 13.4, "N": 13.3, "H": 6.5}}, "structure": {"cell": {"a": 6.044, "b": 10.413, "c": 11.253, "alpha": 67.3, "beta": 87.41, "gamma": 79.67}, "sites": [["Zn", "2i", 0.2431, 0.0493, 0.0248], ["C", "2i", 0.0164, 0.9541, 0.7317], ["C", "2i", 0.0538, 0.3045, 0.2496], ["C", "2i", 0.0652, 0.773, 0.6476], ["C", "2i", 0.1022, 0.9043, 0.6385], ["C", "2i", 0.1331, 0.2477, 0.1589], ["C", "2i", 0.2738, 0.3252, 0.049], ["C", "2i", 0.3038, 0.3358, 0.8368], ["C", "2i", 0.307, 0.3853, 0.6077], ["C", "2i", 0.3401, 0.2843, 0.7344], ["C", "2i", 0.3462, 0.3489, 0.502], ["C", "2i", 0.4171, 0.1389, 0.7567], ["C", "2i", 0.4281, 0.2072, 0.5234], ["C", "2i", 0.4662, 0.1054, 0.6471], ["C", "2i", 0.4946, 0.679, 0.8977], ["O", "2i", 0.4421, 0.0379, 0.8726], ["N", "2i", 0.0946, 0.8701, 0.0876], ["N", "2i", 0.0986, 0.1207, 0.1692], ["N", "2i", 0.1592, 0.7454, 0.1348], ["N", "2i", 0.2109, 0.6239, 0.1796], ["N", "2i", 0.3012, 0.2578, 0.9569], ["H", "2i", 0.0388, 0.056, 0.7293], ["H", "2i", 0.0884, 0.407, 0.2389], ["H", "2i", 0.1278, 0.7325, 0.5746], ["H", "2i", 0.1941, 0.9682, 0.56], ["H", "2i", 0.1894, 0.4361, 0.0034], ["H", "2i", 0.2489, 0.4951, 0.5938], ["H", "2i", 0.2793, 0.4511, 0.8064], ["H", "2i", 0.3171, 0.4289, 0.4053], ["H", "2i", 0.3934, 0.6215, 0.9763], ["H", "2i", 0.4094, 0.7886, 0.8537], ["H", "2i", 0.4611, 0.1766, 0.4415], ["H", "2i", 0.4712, 1.0046, 0.3367], ["H", "2i", 0.4869, 0.3692, 0.1737]], "relaxed_in": "r²SCAN+rVV10", "starting_structure": "a measured one from the Crystallography Open Database"}, "ground_state": {"method": "r²SCAN+rVV10", "program": "our DFT code", "energy_above_hull_meV_per_atom": 234, "magnetic_order": "none"}, "notes_on_the_results": {"notes": ["The basins leave out 2% of the cell, where the density is under 0.001 electrons per bohr³.", "The remaining notes are on the crystal's structure and ground state.", "Its volume ends 5% smaller than in the measured structure from which it began. The calculation leaves out thermal and zero-point expansion."]}, "run_times": {"this_property": ["Our DFT code, r²SCAN+rVV10 single point with Bader charges (68 atoms, 60 k-points): 47 s on 16 vCPUs (AMD EPYC)."]}}